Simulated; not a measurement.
{"material": "anatase TiO₂ with 1 Sn for Ti in 8 formula units, as a (101) film at 0% biaxial strain", "wanted": "its permittivity, soft modes and gap, as a capacitor's dielectric", "series": ["anatase TiO₂ with 1 M for Ti in 8 formula units, as a (101) film at 0% biaxial strain: M changes", "anatase TiO₂ with 1 Sn for Ti in 8 formula units, as a (hkl) film at 0% biaxial strain: the film's plane changes", "anatase TiO₂ with 1 Sn for Ti in 8 formula units, as a (101) film under biaxial strain: the strain changes"], "method": "Plane-wave PAW DFT in VASP 6.6.1 (a patched build, r10), at 0 K and without spin, in a neutral periodic cell, Ti₇SnO₁₆. It has a cutoff of 600 eV, mostly the GW potentials, a correction for Pulay stress, and 8 k-points, moved a quarter of a step off Γ. The learned potential PET-MAD searched for distortions from 33 shaken starts, and PBEsol relaxed its lowest minimum. Each functional relaxed the atoms and the lattice itself, and went on downhill wherever a vibration at Γ was unstable, alone or with a strain, whose stiffness was taken from the learned potential. So only distortions with this cell's period were tried. The film is a bulk cell with no surfaces, which can stretch and shear out of its plane. Its strain is counted from the stress-free cell's lattice in the same functional, with the shear that its dopants' order gives it, and is positive in tension. Force constants are by central differences: along all 69 directions in PBEsol, and along the soft and polar ones (16 in r²SCAN+rVV10 and 16 in the LDA) in the others, with PBEsol's between the rest. Optical permittivities and Born charges are by perturbation theory, which VASP doesn't have for meta-GGAs. So each permittivity that is labelled r²SCAN+rVV10 has that functional's structure and forces, but PBEsol's optical part and Born charges on that structure. For fields of 1 MV/cm, the atoms are relaxed at fixed strain under the field's forces on their zero-field Born charges, with the symmetry that the field leaves. Gaps are on a finer mesh through Γ. A hybrid's is for the r²SCAN+rVV10 structure, as PBEsol's gap there plus the hybrid's change from it on a coarse mesh. The dielectric-dependent hybrid is PBE0 with its share of exact exchange set to 1 over PBEsol's mean optical permittivity there.", "definitions": "Permittivities are relative and at fixed strain, for one domain with classical ions at 0 K, and have no part from moving walls, hopping defects or carriers. a, b and c are the conventional axes of the ideal anatase structure, as this cell deforms them. Where it shears them, values along a, b and c are along the three perpendicular directions that lie nearest to them. A mean is a third of the trace. A numerical range is for every force constant being 0.1 eV/Å² stiffer or softer, and a permittivity is given as over a value where a direction that carries a dipole is too flat to resolve. The permittivity between two fields is the change in electric displacement over the change in field, each applied to the relaxed cell. An axis's soft mode is the lowest transverse vibration that gives at least a tenth of the ions' permittivity along it, or else the one that gives most. Where several give about a tenth, a slight change in the forces can change which that is. Even with no strain, a film's plane can split equal vibrations, and so their share. A negative frequency is an imaginary one. A polar distortion is one that allows a polarisation which the ions on their ideal sites wouldn't, and may be only a dopant's off-centring. Shifts are from the nearest ideal sites, less the anions' mean shift. Their polarisation has no part from the electrons, and includes that of the atoms that move around a dopant or vacancy, which isn't ferroelectricity. Space groups hold within 0.012 Å, and coordinations are Hoppe's effective ones. A cell's framework is the bonds of the cations on Ti's sites, up to 1.3 times each one's mean length. The cell counts as its phase while it keeps most of the ideal framework's bonds, gains few others, and keeps roughly its shape, so it may be tilted, distorted, or rebuilt around a dopant.", "known_errors": ["Against measurements, where the first method is judged by marks that were set beforehand. In these checks alone, a cell with any polar distortion counts as having a 1/ε of 0, since none of the measured crystals is ferroelectric.", "1/ε of rutile, anatase, SnO₂ and GeO₂ at room temperature, in r²SCAN+rVV10, PBEsol and the LDA: 7 values are off by a mean 27%, 31% and 21%, or with signs −23%, −31% and −19% (mark 20%). That misses.", "1/ε of rutile, titanates and BaZrO₃ under 50 K, in r²SCAN+rVV10, PBEsol and the LDA: 6 values are off by a mean 32%, 49% and 31%, or with signs −27%, −49% and −2.7% (mark 20%). That misses.", "1/ε between undoped oxides or their axes, in r²SCAN+rVV10, PBEsol and the LDA: 20 changes are off by 23%, 24% and 26% of their mean size (mark 50%); the sign is right in 20, 20 and 20 of 20 (mark 80%). That passes. Scored again afterwards, with each polar cell's own permittivity: 20 changes are off by 24%, 26% and 26% of their mean size; the sign is right in 20, 19 and 20 of 20.", "1/ε with doping or alloying, in rutile, perovskites and MgO, where Al in rutile has only a sign, in r²SCAN+rVV10, PBEsol and the LDA: 7 changes are off by 132%, 122% and 136% of their mean size (mark 50%); the sign is right in 8, 5 and 7 of 10 (mark 80%). That misses. Scored again afterwards, with each polar cell's own permittivity: 7 changes are off by 62%, 72% and 63% of their mean size; the sign is right in 8, 6 and 7 of 10.", "Anatase's soft mode under strain, with no measurement on strained rutile, in r²SCAN+rVV10, PBEsol and the LDA: 3 changes are off by 113%, 121% and 62% of their mean size (mark 50%); the sign is right in 3, 3 and 3 of 3 (mark 100%). That misses.", "SrTiO₃'s permittivity between ±1 MV/cm at room temperature, from a fit that is probably extrapolated, and which of two directions in rutile a field lowers more, in r²SCAN+rVV10, PBEsol and the LDA: 1 value is off by 39%, 54% and 17%, or with signs 39%, 54% and 17% (mark 30%); the sign is right in 1, 1 and 1 of 1 (mark 100%). That misses.", "Undoped oxides' soft modes at room temperature, in r²SCAN+rVV10, PBEsol and the LDA: 11 values are off by a mean 17%, 27% and 15%, or with signs −14%, −27% and −9% (mark 15%). That misses.", "Lattice constants from rutile to RuO₂, IrO₂ and SnO₂, in r²SCAN+rVV10, PBEsol and the LDA: 6 changes are off by 10%, 17% and 16% of their mean size (mark 20%); the sign is right in 6, 6 and 6 of 6 (mark 100%). That passes.", "Undoped oxides' lattice constants at room temperature, in r²SCAN+rVV10, PBEsol and the LDA: 12 values are off by a mean 0.2%, 0.3% and 1.2%, or with signs −0.2%, −0.3% and −1.2% (mark 0.5%). That passes.", "Undoped oxides' optical permittivity, which for the first method is PBEsol's on its structure, in r²SCAN+rVV10, PBEsol and the LDA: 7 values are off by a mean 15%, 16% and 15%, or with signs 15%, 16% and 15% (mark 10%). That misses.", "Undoped oxides' gaps, mostly optical ones, in HSE06, the dielectric-dependent hybrid, r²SCAN+rVV10, PBEsol and the LDA: 18 values are off by a mean 8%, 6%, 29%, 42% and 40%, or with signs −2.6%, 3.0%, −29%, −42% and −40% (mark 10%); 11 changes are off by 38%, 20%, 38%, 48% and 43% of their mean size (mark 50%); the sign is right in 10, 11, 10, 9 and 10 of 11 (mark 80%). That passes.", "A ferroelectric cell's permittivity is that of one frozen domain. So a dopant or strain that makes it more polar can lower it here, and yet raise it at room temperature, by bringing the Curie point nearer. No such permittivity has a check against measurements.", "A finer k-mesh moved a soft mode's force constant by up to 0.1 eV/Å² in rutile, anatase and SrTiO₃, which is about 3% of a permittivity of 100, and 30% of one of 1,000. Equivalent axes can differ by as much. Four cases were repeated whole on finer meshes, which moved their gaps by under 1%.", "In the first 63 repeats in Quantum ESPRESSO, with other potentials, PBEsol's 1/ε differed by a median 3%. Soft crystals differed more: KTaO₃'s permittivity was about 330 here and 2,500 there, and BaO's 109 and 75.", "A doped cell is one arrangement, and not an average over them. So the arrangement, and the cell's shape, can decide the sign of a change, and of a trend with the share.", "The learned potential slightly favours polar forms. Of the first 135 cells that were searched again from another seed, two ended lower, by 1 and 4 meV per formula unit. "], "static_permittivity_normal_to_the_film": {"r²SCAN+rVV10": 51.0, "PBEsol": 56.7, "LDA": 45.9}, "static_permittivity_along_a_b_c": {"r²SCAN+rVV10": [55.1, 55.2, 23.8], "PBEsol": [61.5, 61.4, 24.9], "LDA": [49.4, 49.4, 23.1]}, "mean_static_permittivity": {"r²SCAN+rVV10": 44.7, "PBEsol": 49.3, "LDA": 40.6}, "optical_permittivity_along_a_b_c": {"PBEsol on the r²SCAN+rVV10 structure": [6.4, 6.4, 5.95], "PBEsol": [6.38, 6.38, 5.94], "LDA": [6.4, 6.4, 5.93]}, "normal to the film": {"static_permittivity's_numerical_range": {"r²SCAN+rVV10": [50.1, 51.9], "PBEsol": [55.5, 58.1], "LDA": [45.2, 46.7]}, "permittivity_between_fields_of_±1_MV_per_cm": {"r²SCAN+rVV10": 50.6, "PBEsol": 55.8, "LDA": 45.5}, "polarisation_gained_in_each_field_uC_per_cm2": {"r²SCAN+rVV10": [4.44, 4.33], "PBEsol": [4.9, 4.79], "LDA": [3.97, 3.92]}, "energy_stored_in_each_field_J_per_cm3": {"r²SCAN+rVV10": [2.22, 2.14], "PBEsol": [2.43, 2.36], "LDA": [1.97, 1.93]}}, "soft_mode_along_a_b_c_per_cm": {"r²SCAN+rVV10": [127, 127, 309], "PBEsol": [114, 114, 294], "LDA": [132, 132, 310]}, "its_share_of_the_ions'_permittivity": {"r²SCAN+rVV10": [0.15, 0.15, 0.37], "PBEsol": [0.21, 0.21, 0.34], "LDA": [0.14, 0.14, 0.35]}, "the_cell's_lowest_and_highest_optical_vibration_per_cm": {"PBEsol": [62, 804]}, "gap_eV": {"r²SCAN+rVV10": 2.58, "PBEsol": 2.18, "LDA": 2.16, "HSE06": 3.74, "dielectric-dependent hybrid": 3.64}, "dielectric-dependent_hybrid's_share_of_exact_exchange": 0.16, "space_group": {"r²SCAN+rVV10": "P-42m", "PBEsol": "P-42m", "LDA": "P-42m"}, "a_b_c_A": {"r²SCAN+rVV10": [3.792, 3.792, 9.702], "PBEsol": [3.787, 3.787, 9.752], "LDA": [3.758, 3.758, 9.668]}, "angles_deg": {"r²SCAN+rVV10": [90.0, 90.0, 90.0], "PBEsol": [90.0, 90.0, 90.0], "LDA": [90.0, 90.0, 90.0]}, "volume_per_formula_unit_A3": {"r²SCAN+rVV10": 34.88, "PBEsol": 34.97, "LDA": 34.13}, "mean_polar_shift_of_Ti_along_a_b_c_A": {"r²SCAN+rVV10": [0.0, 0.0, 0.0], "PBEsol": [0.0, 0.0, 0.0], "LDA": [0.0, 0.0, 0.0]}, "as_a_film": {"normal_along_a_b_c": [0.93, 0.0, 0.36], "mean_stress_in_the_plane_GPa": {"r²SCAN+rVV10": 0.0, "PBEsol": 0.0, "LDA": 0.0}, "energy_over_the_stress-free_cell_meV_per_formula_unit": {"r²SCAN+rVV10": 0.0, "PBEsol": 0.0, "LDA": 0.0}}, "what_explains_them_in_r²SCAN+rVV10": {"by_element": {"Ti": {"mean_bond_A": 1.949, "shortest_bond_A": 1.904, "coordination": 5.9, "largest_shift_A": 0.07, "mean_PBEsol_born_charge_along_a_b_c_e": [6.35, 6.35, 5.52]}, "Sn": {"mean_bond_A": 2.032, "shortest_bond_A": 2.014, "coordination": 6.0, "largest_shift_A": 0.0, "mean_PBEsol_born_charge_along_a_b_c_e": [4.74, 4.74, 4.82]}, "O": {"largest_shift_A": 0.1, "mean_PBEsol_born_charge_along_a_b_c_e": [-3.07, -3.07, -2.71]}}, "framework's_bonds": {"ideal": 48, "lost": 0, "new": 0}, "valence_edge": {"over_the_mean_potential_at_the_oxygen_cores_eV": 122.29, "elements'_shares": {"O": 0.97}}, "conduction_edge": {"over_the_mean_potential_at_the_oxygen_cores_eV": 124.86, "elements'_shares": {"Ti": 0.98}}}, "changes": {"from": "anatase TiO₂ with 1 Sn for Ti in 8 formula units, stress-free", "1000 over the mean static permittivity": {"r²SCAN+rVV10": 0.0, "PBEsol": 0.0, "LDA": 0.0, "methods_agree_on_the_sign": "too close to tell"}, "the gap, in eV": {"r²SCAN+rVV10": 0.0, "PBEsol": 0.0, "LDA": 0.0, "HSE06": 0.0, "dielectric-dependent hybrid": 0.0, "methods_agree_on_the_sign": "too close to tell"}}, "r²SCAN+rVV10_structure": {"cell_A": [[3.792, 3.792, 0.0], [3.792, -3.792, 0.0], [0.0, 0.0, -9.702]], "fractional_positions": {"Ti": "0.0000 0.5000 0.5000; 0.2469 0.2531 0.2437; 0.0000 0.0000 0.0000; 0.2469 0.7469 0.7563; 0.7531 0.2531 0.7563; 0.7531 0.7469 0.2437; 0.5000 0.5000 0.0000", "Sn": "0.5000 0.0000 0.5000", "O": "0.0000 0.5000 0.2891; 0.0000 0.5000 0.7109; 0.0000 0.0000 0.7966; 0.5000 0.0000 0.2861; 0.2496 0.2504 0.0404; 0.2425 0.2575 0.4492; 0.5000 0.0000 0.7139; 0.0000 0.0000 0.2034; 0.2425 0.7425 0.5508; 0.2496 0.7496 0.9596; 0.5000 0.5000 0.7966; 0.7575 0.2575 0.5508; 0.7504 0.7496 0.0404; 0.7575 0.7425 0.4492; 0.7504 0.2504 0.9596; 0.5000 0.5000 0.2034"}}, "run_times": ["a search with the learned potential PET-MAD, 2 runs (24 atoms): 85 to 102 s each on 16 vCPUs (AMD EPYC).", "PBEsol relaxation in VASP, 4 runs (24 atoms): 109 to 315 s each on 16 vCPUs (AMD EPYC, Intel Xeon).", "PBEsol forces on displaced atoms in VASP, 5 runs (24 atoms): 675 to 923 s each on 16 vCPUs (AMD EPYC, Intel Xeon).", "r²SCAN+rVV10 relaxation in VASP, 2 runs (24 atoms): 708 to 1,172 s each on 16 vCPUs (AMD EPYC).", "PBEsol permittivity and Born charges by perturbation theory in VASP, 3 runs (24 atoms): 752 to 804 s each on 16 vCPUs (AMD EPYC, Intel Xeon).", "r²SCAN+rVV10 forces on displaced atoms in VASP, 5 runs (24 atoms): 641 to 1,163 s each on 16 vCPUs (AMD EPYC, Intel Xeon).", "r²SCAN+rVV10 relaxation under constant forces in VASP, 2 runs (24 atoms): 794 to 902 s each on 16 vCPUs (AMD EPYC).", "r²SCAN+rVV10 levels on a fine mesh in VASP (24 atoms): 533 s on 16 vCPUs (AMD EPYC).", "PBEsol relaxation under constant forces in VASP, 2 runs (24 atoms): 122 to 188 s each on 16 vCPUs (AMD EPYC, Intel Xeon).", "PBEsol levels on a fine mesh in VASP, 3 runs (24 atoms): 214 to 300 s each on 16 vCPUs (AMD EPYC, Intel Xeon).", "LDA relaxation in VASP, 2 runs (24 atoms): 120 to 172 s each on 16 vCPUs (AMD EPYC, Intel Xeon).", "LDA forces on displaced atoms in VASP, 2 runs (24 atoms): 446 to 795 s each on 16 vCPUs (AMD EPYC).", "LDA permittivity and Born charges by perturbation theory in VASP (24 atoms): 1,051 s on 16 vCPUs (AMD EPYC).", "LDA relaxation under constant forces in VASP, 2 runs (24 atoms): 163 to 172 s each on 16 vCPUs (AMD EPYC).", "LDA levels on a fine mesh in VASP (24 atoms): 369 s on 16 vCPUs (AMD EPYC).", "HSE06 single point in VASP, 2 runs (24 atoms): 781 to 915 s each on 32 vCPUs (AMD EPYC).", "dielectric-dependent hybrid single point in VASP (24 atoms): 636 s on 32 vCPUs (AMD EPYC)."]}